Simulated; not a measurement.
{"material": "NiSi on H-terminated diamond(111)", "family": "contacts to diamond", "design": {"semiconductor": "diamond", "face": "(111)", "contact": "NiSi", "termination": "H"}, "name": "NiSi on H-terminated diamond(111)", "semiconductor": "diamond", "semiconductor_face": "(111)", "contact": "NiSi", "contact_structure": "MnP type", "contact_space_group": "Pnma", "spin": "none, so any magnetic order is left out", "terminating_element": "H", "segregated_element": null, "method": "Periodic cells of alternating semiconductor and contact, each with two interfaces and its own orientation of the contact, which takes the strain. The learned potential PET-MAD chose each cell's endings and arrangement. Our DFT code then relaxed all but the semiconductor's middle in r²SCAN (PAW, 480 eV). A barrier joins r²SCAN's Fermi level to the bulk's HSE06 band edges through the electrostatic potential in that middle, with spin–orbit coupling in the valence edge. It and the interface energy are means of the cell's two interfaces. The interface energy is against the bulk semiconductor and the strained contact, whose strain energy is the learned potential's, at the chemical potentials given, which are in the middle of any range that is left free, and against the pure element for any added atoms. That with no reservoir has each cell at the potentials that favour it least, of those that the two crystals allow. A relaxation has settled once its forces are under 0.12 eV/Å and the next step promises under 0.03 eV, or once they are under 0.35 eV/Å and two steps have gained under 0.03 eV.", "check_against_measurements": {"summary": "This method failed its comparison with measurements on such contacts. Against published hole barriers of 38 contacts on bare or terminated diamond, it was 0.62 eV off (root mean square), and 0.31 eV too high on average. The difference between two contacts or terminations was 0.66 eV off, which ties with the 0.67 eV of predicting none. Compounds and interface energies are unchecked. That comparison came before terminated faces were made to keep their order, and a rerun of most of those cases was no better. The calculated gap is 5.30 eV, against a measured 5.47 (as quoted by Baumann and Nemanich, Journal of Applied Physics 83, 2072, 1998). So these values are this method's, and aren't known to be a real contact's.", "properties": {}}, "notes": ["with one cell, the barrier is that of the arrangement found, and another search could give a different one", "every interface is clean and at 0 K; the search lets the outer 3 to 4 Å of each crystal mix, which for a reactive metal can take up most or all of the contact, as that may be only 11 Å thick", "the search is short and can miss the lowest arrangement, and the barriers have no image lowering or band bending", "the k-mesh is shifted to leave out the zone's centre, so states at a band's very edge aren't sampled; a negative barrier means that the Fermi level lies in the band, and its size is rough", "VASP supplied the band edges' small steps from the k-mesh to the true extrema, and the spin–orbit shift", "each face has one terminating atom for each of its outer atoms, and the search favoured arrangements that keep that layer on it under the contact"], "caution": "Some of these results are doubtful; see the notes after them.", "electron_barrier_eV": 4.77, "hole_barrier_eV": 0.52, "hse06_band_gap_eV": 5.3, "interface_energy_J_per_m2": 1.3, "interface_energy_with_no_reservoir_J_per_m2": 1.3, "values_are": "means over the cells", "cells_without_a_result": 0, "barrier_standard_error_eV": 0.14, "barrier_standard_error_is": "from the 0.14 eV by which such a contact's cells usually scatter", "chemical_potentials_against_the_elements_eV": {"C": 0.0, "Ni": -0.48, "Si": -0.48}, "cells": [{"contact_face": "(100)", "contact_strains_percent": [3.6, -0.5], "area_angstrom2": 38.4, "formula": "C154H14Ni20Si20", "electron_barrier_eV": 4.77, "hole_barrier_eV": 0.52, "interface_energy_J_per_m2": 1.3, "k_mesh": [6, 6, 1], "largest_force_eV_per_angstrom": 0.112, "relaxation_settled": true, "thickest_mixed_layer_angstrom": 0.0, "contact_atoms": 40, "contact_atoms_over_3.6_angstrom_from_the_semiconductors": 40, "structure_from_the_learned_potential": {"lattice_angstrom": [[-1.259, 6.541, 0.0], [-5.035, -4.361, 0.0], [-1.369, 1.024, 40.285]], "species": ["Si", "Si", "Si", "Si", "Ni", "Ni", "Ni", "Ni", "Si", "Si", "H", "H", "H", "H", "H", "H", "H", "C", "C", "C", "C", "C", "C", "C", "C", "C", "C", "C", "C", "C", "C", "C", "C", "C", "C", "C", "C", "C", "C", "C", "C", "C", "C", "C", "C", "C", "C", "C", "C", "C", "C", "C", "C", "C", "C", "C", "C", "C", "C", "C", "C", "C", "C", "C", "C", "C", "C", "C", "C", "C", "C", "C", "C", "C", "C", "C", "C", "C", "C", "C", "C", "C", "C", "C", "C", "C", "C", "C", "C", "C", "C", "C", "C", "C", "C", "C", "C", "C", "C", "C", "C", "C", "C", "C", "C", "C", "C", "C", "C", "C", "C", "C", "C", "C", "C", "C", "C", "C", "C", "C", "C", "C", "C", "C", "C", "C", "C", "C", "C", "C", "C", "C", "C", "C", "C", "C", "C", "C", "C", "C", "C", "C", "C", "C", "C", "C", "C", "C", "C", "C", "C", "C", "C", "C", "C", "C", "C", "C", "C", "C", "C", "C", "C", "C", "C", "C", "C", "C", "C", "C", "C", "H", "H", "H", "H", "H", "H", "H", "Si", "Si", "Ni", "Ni", "Ni", "Ni", "Si", "Si", "Si", "Si", "Ni", "Ni", "Ni", "Ni", "Si", "Si", "Si", "Si", "Ni", "Ni", "Ni", "Ni", "Si", "Si", "Si", "Si", "Ni", "Ni", "Ni", "Ni"], "cartesian_positions_angstrom": [[-1.168, 5.715, -16.692], [-3.752, 3.61, -16.587], [-0.621, 2.493, -15.939], [-3.097, 0.349, -15.941], [-4.283, -3.634, -15.111], [-1.542, -1.264, -15.111], [-5.136, 0.119, -15.071], [-2.697, 2.387, -15.03], [-3.664, -1.58, -14.36], [-1.314, 0.79, -14.19], [-3.782, 2.185, -11.607], [-5.045, -0.003, -11.606], [-5.043, -4.361, -11.605], [-2.532, 4.363, -11.609], [-1.268, 2.182, -11.602], [-2.527, -0.007, -11.601], [-3.788, -2.182, -11.602], [-3.788, 2.181, -10.506], [-5.048, -0.001, -10.505], [-0.011, -0.002, -10.506], [-2.53, 4.361, -10.507], [-1.27, 2.181, -10.502], [-2.529, -0.001, -10.501], [-3.789, -2.182, -10.501], [-1.271, 5.087, -10.019], [-3.789, 0.726, -10.02], [-2.529, 2.908, -10.019], [-5.047, -1.454, -10.017], [-2.53, -1.455, -10.018], [-5.048, 2.906, -10.018], [-1.269, 0.726, -10.018], [-1.269, 5.085, -8.472], [-3.786, 0.726, -8.473], [-2.529, 2.907, -8.472], [-5.046, -1.454, -8.472], [-2.528, -1.454, -8.472], [-5.047, 2.905, -8.473], [-1.269, 0.727, -8.472], [-3.789, 3.632, -7.958], [-5.046, 1.451, -7.958], [-1.27, 3.632, -7.958], [-1.269, -0.728, -7.959], [-2.528, 1.453, -7.957], [-3.788, -0.728, -7.958], [-5.046, -2.907, -7.957], [-3.782, 3.633, -6.417], [-1.263, -0.728, -6.417], [-1.266, 3.634, -6.418], [-5.042, 1.45, -6.418], [-3.782, -0.727, -6.417], [-5.041, -2.908, -6.417], [-2.525, 1.452, -6.416], [-2.525, 4.36, -5.903], [-5.043, -0.002, -5.905], [-0.004, -0.0, -5.904], [-3.785, 2.179, -5.904], [-2.523, -0.002, -5.904], [-1.266, 2.179, -5.906], [-3.783, -2.181, -5.905], [-5.042, -0.001, -4.366], [-2.523, 4.361, -4.364], [-2.524, -0.0, -4.365], [-5.041, -4.361, -4.365], [-3.782, 2.179, -4.365], [-1.265, 2.18, -4.366], [-3.783, -2.181, -4.365], [-5.042, -1.454, -3.852], [-1.264, 5.088, -3.852], [-3.785, 0.726, -3.851], [-5.041, 2.906, -3.852], [-1.265, 0.727, -3.852], [-2.524, 2.907, -3.852], [-2.524, -1.455, -3.852], [-5.036, -1.454, -2.313], [-1.259, 5.088, -2.313], [-3.777, 0.727, -2.313], [-5.036, 2.907, -2.313], [-1.259, 0.727, -2.313], [-2.518, 2.907, -2.313], [-2.518, -1.454, -2.313], [-3.777, -0.727, -1.799], [-5.036, 1.454, -1.799], [-2.518, 1.454, -1.799], [-3.777, 3.634, -1.799], [-5.036, -2.907, -1.799], [-1.259, 3.634, -1.799], [-1.259, -0.727, -1.799], [-3.777, -0.727, -0.257], [-5.036, 1.454, -0.257], [-2.518, 1.454, -0.257], [-3.777, 3.634, -0.257], [-5.036, -2.907, -0.257], [-1.259, 3.634, -0.257], [-1.259, -0.727, -0.257], [-2.518, 0.0, 0.257], [-3.777, 2.18, 0.257], [-1.259, 2.18, 0.257], [-2.518, 4.361, 0.257], [-3.777, -2.18, 0.257], [-5.036, 0.0, 0.257], [-1.259, 6.541, 0.257], [-2.518, 0.0, 1.799], [-3.777, 2.18, 1.799], [-1.259, 2.18, 1.799], [-2.518, 4.361, 1.799], [-3.777, -2.18, 1.799], [-5.036, 0.0, 1.799], [-1.259, 6.541, 1.799], [-1.259, 0.727, 2.313], [-2.518, 2.907, 2.313], [-5.036, -1.454, 2.313], [-1.259, 5.088, 2.313], [-2.518, -1.454, 2.313], [-3.777, 0.727, 2.313], [-5.036, 2.907, 2.313], [-1.258, 0.726, 3.852], [-2.516, 2.908, 3.851], [-5.033, -1.455, 3.85], [-1.257, 5.087, 3.853], [-2.516, -1.452, 3.852], [-3.774, 0.726, 3.853], [-5.035, 2.907, 3.852], [-5.034, 1.453, 4.365], [-3.776, 3.634, 4.365], [-1.257, -0.727, 4.365], [-5.035, -2.907, 4.366], [-1.256, 3.633, 4.365], [-2.515, 1.454, 4.365], [-3.776, -0.727, 4.365], [-5.036, 1.453, 5.906], [-3.778, 3.633, 5.905], [-1.257, -0.731, 5.904], [-1.259, 3.632, 5.904], [-3.779, -0.729, 5.903], [-5.036, -2.909, 5.905], [-2.519, 1.454, 5.904], [-5.036, -0.002, 6.416], [-3.777, 2.18, 6.418], [-5.037, -4.361, 6.416], [-3.778, -2.182, 6.417], [-2.518, 4.357, 6.417], [-1.259, 2.179, 6.417], [-2.518, -0.002, 6.413], [-2.516, -0.002, 7.957], [-3.777, 2.181, 7.957], [-3.778, -2.18, 7.958], [-5.036, -0.001, 7.956], [-1.258, 2.181, 7.957], [-0.0, -0.0, 7.956], [-2.516, 4.359, 7.958], [-2.517, -1.456, 8.471], [-3.776, 0.725, 8.47], [-1.259, 0.727, 8.471], [-1.259, 5.088, 8.471], [-5.036, 2.907, 8.472], [-2.517, 2.906, 8.472], [-5.036, -1.454, 8.472], [-1.259, 5.087, 10.015], [-1.258, 0.724, 10.019], [-2.516, -1.456, 10.019], [-2.52, 2.906, 10.017], [-3.777, 0.724, 10.018], [-5.036, 2.906, 10.017], [-5.035, -1.456, 10.018], [-5.035, 1.451, 10.498], [-1.259, 3.634, 10.498], [-1.258, -0.729, 10.507], [-3.778, 3.633, 10.506], [-3.776, -0.729, 10.504], [-5.036, -2.91, 10.506], [-2.518, 1.452, 10.501], [-5.031, 1.446, 11.599], [-3.779, 3.64, 11.606], [-1.254, 3.632, 11.599], [-1.258, -0.73, 11.608], [-2.521, 1.448, 11.602], [-5.038, -2.912, 11.607], [-3.771, -0.722, 11.605], [-1.87, 3.429, 14.209], [-4.549, 1.433, 14.353], [-0.488, 1.824, 15.035], [-3.075, -0.265, 15.066], [-1.634, 5.486, 15.113], [-3.942, 3.487, 15.115], [-5.114, -0.495, 15.944], [-2.566, 1.72, 15.947], [-4.464, -3.754, 16.596], [-2.012, -1.496, 16.693], [-3.432, 0.144, 17.606], [-0.901, 2.306, 17.592], [-3.626, 2.916, 17.65], [-1.111, 5.089, 17.646], [-3.823, -1.958, 18.523], [-1.293, 0.225, 18.52], [-1.939, 3.505, 19.212], [-4.466, 1.336, 19.223], [-3.006, -0.344, 20.109], [-0.492, 1.826, 20.104], [-4.056, 3.411, 20.184], [-1.542, 5.582, 20.178], [-5.12, -0.457, 21.064], [-2.609, 1.735, 21.077], [-1.997, -1.528, 21.77], [-4.502, -3.704, 21.769], [-3.438, 0.149, 22.64], [-0.922, 2.327, 22.639], [-3.648, 2.934, 22.697], [-1.118, 5.095, 22.682]]}, "structure_relaxed_in_r2scan": {"lattice_angstrom": [[-1.259, 6.541, 0.0], [-5.035, -4.361, 0.0], [-1.372, 1.035, 40.305]], "species": ["Si", "Si", "Si", "Si", "Ni", "Ni", "Ni", "Ni", "Si", "Si", "H", "H", "H", "H", "H", "H", "H", "C", "C", "C", "C", "C", "C", "C", "C", "C", "C", "C", "C", "C", "C", "C", "C", "C", "C", "C", "C", "C", "C", "C", "C", "C", "C", "C", "C", "C", "C", "C", "C", "C", "C", "C", "C", "C", "C", "C", "C", "C", "C", "C", "C", "C", "C", "C", "C", "C", "C", "C", "C", "C", "C", "C", "C", "C", "C", "C", "C", "C", "C", "C", "C", "C", "C", "C", "C", "C", "C", "C", "C", "C", "C", "C", "C", "C", "C", "C", "C", "C", "C", "C", "C", "C", "C", "C", "C", "C", "C", "C", "C", "C", "C", "C", "C", "C", "C", "C", "C", "C", "C", "C", "C", "C", "C", "C", "C", "C", "C", "C", "C", "C", "C", "C", "C", "C", "C", "C", "C", "C", "C", "C", "C", "C", "C", "C", "C", "C", "C", "C", "C", "C", "C", "C", "C", "C", "C", "C", "C", "C", "C", "C", "C", "C", "C", "C", "C", "C", "C", "C", "C", "C", "C", "H", "H", "H", "H", "H", "H", "H", "Si", "Si", "Ni", "Ni", "Ni", "Ni", "Si", "Si", "Si", "Si", "Ni", "Ni", "Ni", "Ni", "Si", "Si", "Si", "Si", "Ni", "Ni", "Ni", "Ni", "Si", "Si", "Si", "Si", "Ni", "Ni", "Ni", "Ni"], "cartesian_positions_angstrom": [[-1.162, 5.72, -16.708], [-3.744, 3.61, -16.567], [-0.622, 2.515, -15.927], [-3.108, 0.368, -15.932], [-4.282, -3.644, -15.132], [-1.535, -1.271, -15.142], [-5.136, 0.132, -15.087], [-2.682, 2.388, -15.062], [-3.664, -1.588, -14.368], [-1.334, 0.786, -14.21], [-3.78, 2.179, -11.618], [-5.039, -0.001, -11.617], [-5.04, -4.361, -11.614], [-2.52, 4.362, -11.618], [-1.266, 2.181, -11.616], [-2.527, 0.003, -11.613], [-3.785, -2.181, -11.61], [-3.783, 2.179, -10.516], [-5.042, -0.001, -10.514], [-0.006, 0.0, -10.513], [-2.522, 4.36, -10.516], [-1.266, 2.18, -10.513], [-2.525, 0.001, -10.51], [-3.782, -2.18, -10.507], [-1.265, 5.088, -10.029], [-3.785, 0.727, -10.026], [-2.525, 2.907, -10.029], [-5.043, -1.455, -10.027], [-2.522, -1.453, -10.027], [-5.041, 2.907, -10.027], [-1.265, 0.728, -10.027], [-1.264, 5.086, -8.479], [-3.782, 0.727, -8.476], [-2.523, 2.907, -8.479], [-5.04, -1.454, -8.476], [-2.522, -1.454, -8.477], [-5.04, 2.908, -8.477], [-1.266, 0.725, -8.477], [-3.78, 3.634, -7.965], [-5.041, 1.454, -7.967], [-1.264, 3.633, -7.965], [-1.263, -0.728, -7.966], [-2.523, 1.454, -7.965], [-3.781, -0.726, -7.965], [-5.041, -2.908, -7.968], [-3.781, 3.634, -6.424], [-1.264, -0.727, -6.424], [-1.262, 3.633, -6.423], [-5.039, 1.455, -6.424], [-3.782, -0.728, -6.423], [-5.039, -2.909, -6.425], [-2.521, 1.453, -6.423], [-2.522, 4.361, -5.912], [-5.039, 0.002, -5.91], [-0.005, -0.001, -5.911], [-3.779, 2.181, -5.911], [-2.522, -0.0, -5.911], [-1.262, 2.181, -5.911], [-3.781, -2.18, -5.91], [-5.036, 0.001, -4.367], [-2.52, 4.361, -4.369], [-2.519, 0.001, -4.368], [-5.036, -4.361, -4.368], [-3.778, 2.181, -4.369], [-1.261, 2.18, -4.369], [-3.778, -2.179, -4.368], [-5.038, -1.453, -3.856], [-1.26, 5.088, -3.856], [-3.776, 0.728, -3.856], [-5.036, 2.909, -3.856], [-1.259, 0.727, -3.855], [-2.519, 2.908, -3.855], [-2.518, -1.452, -3.856], [-5.036, -1.454, -2.313], [-1.259, 5.088, -2.313], [-3.777, 0.727, -2.313], [-5.036, 2.907, -2.313], [-1.259, 0.727, -2.313], [-2.518, 2.907, -2.313], [-2.518, -1.454, -2.313], [-3.777, -0.727, -1.799], [-5.036, 1.454, -1.799], [-2.518, 1.454, -1.799], [-3.777, 3.634, -1.799], [-5.036, -2.907, -1.799], [-1.259, 3.634, -1.799], [-1.259, -0.727, -1.799], [-3.777, -0.727, -0.257], [-5.036, 1.454, -0.257], [-2.518, 1.454, -0.257], [-3.777, 3.634, -0.257], [-5.036, -2.907, -0.257], [-1.259, 3.634, -0.257], [-1.259, -0.727, -0.257], [-2.518, 0.0, 0.257], [-3.777, 2.18, 0.257], [-1.259, 2.18, 0.257], [-2.518, 4.361, 0.257], [-3.777, -2.18, 0.257], [-5.036, 0.0, 0.257], [-1.259, 6.541, 0.257], [-2.518, 0.0, 1.799], [-3.777, 2.18, 1.799], [-1.259, 2.18, 1.799], [-2.518, 4.361, 1.799], [-3.777, -2.18, 1.799], [-5.036, 0.0, 1.799], [-1.259, 6.541, 1.799], [-1.259, 0.727, 2.313], [-2.518, 2.907, 2.313], [-5.036, -1.454, 2.313], [-1.259, 5.088, 2.313], [-2.518, -1.454, 2.313], [-3.777, 0.727, 2.313], [-5.036, 2.907, 2.313], [-1.257, 0.727, 3.856], [-2.516, 2.905, 3.856], [-5.034, -1.453, 3.857], [-1.259, 5.086, 3.854], [-2.517, -1.456, 3.855], [-3.776, 0.727, 3.856], [-5.034, 2.906, 3.855], [-5.037, 1.453, 4.37], [-3.774, 3.632, 4.368], [-1.259, -0.727, 4.369], [-5.034, -2.907, 4.368], [-1.259, 3.634, 4.368], [-2.518, 1.454, 4.369], [-3.775, -0.727, 4.368], [-5.035, 1.452, 5.911], [-3.777, 3.633, 5.91], [-1.26, -0.727, 5.911], [-1.258, 3.634, 5.912], [-3.774, -0.726, 5.911], [-5.034, -2.908, 5.911], [-2.517, 1.452, 5.911], [-5.034, 0.001, 6.425], [-3.778, 2.179, 6.424], [-5.035, -4.362, 6.424], [-3.776, -2.18, 6.424], [-2.52, 4.361, 6.424], [-1.259, 2.179, 6.425], [-2.517, 0.001, 6.425], [-2.516, 0.0, 7.965], [-3.777, 2.179, 7.967], [-3.776, -2.181, 7.966], [-5.035, -0.001, 7.967], [-1.259, 2.179, 7.968], [0.001, -0.002, 7.967], [-2.519, 4.36, 7.966], [-2.518, -1.452, 8.481], [-3.776, 0.725, 8.477], [-1.257, 0.726, 8.48], [-1.26, 5.086, 8.478], [-5.036, 2.907, 8.478], [-2.519, 2.907, 8.476], [-5.035, -1.454, 8.478], [-1.257, 5.086, 10.029], [-1.259, 0.726, 10.03], [-2.516, -1.454, 10.03], [-2.516, 2.905, 10.027], [-3.776, 0.726, 10.026], [-5.033, 2.905, 10.028], [-5.033, -1.455, 10.028], [-5.033, 1.452, 10.513], [-1.257, 3.632, 10.507], [-1.257, -0.727, 10.517], [-3.773, 3.633, 10.514], [-3.775, -0.727, 10.516], [-5.034, -2.909, 10.514], [-2.518, 1.452, 10.516], [-5.035, 1.452, 11.617], [-3.773, 3.631, 11.616], [-1.253, 3.628, 11.612], [-1.254, -0.728, 11.618], [-2.515, 1.454, 11.62], [-5.033, -2.907, 11.616], [-3.777, -0.726, 11.619], [-1.845, 3.425, 14.211], [-4.549, 1.437, 14.368], [-0.498, 1.821, 15.06], [-3.076, -0.282, 15.084], [-1.643, 5.483, 15.141], [-3.933, 3.494, 15.13], [-5.104, -0.52, 15.929], [-2.556, 1.695, 15.926], [-4.47, -3.762, 16.566], [-2.016, -1.509, 16.705], [-3.429, 0.163, 17.615], [-0.904, 2.322, 17.599], [-3.631, 2.887, 17.644], [-1.081, 5.089, 17.641], [-3.82, -1.95, 18.505], [-1.286, 0.233, 18.501], [-1.943, 3.505, 19.221], [-4.46, 1.337, 19.246], [-2.99, -0.351, 20.118], [-0.478, 1.813, 20.11], [-4.071, 3.43, 20.189], [-1.56, 5.594, 20.183], [-5.126, -0.454, 21.054], [-2.606, 1.738, 21.08], [-2.005, -1.532, 21.8], [-4.506, -3.708, 21.796], [-3.469, 0.154, 22.66], [-0.918, 2.359, 22.657], [-3.646, 2.922, 22.702], [-1.121, 5.081, 22.686]]}}], "notes_on_the_results": {"notes": ["at hole barriers under 0.59 eV the Fermi level is inside r²SCAN's own valence band, whose holes may hold the barrier up"]}, "run_times": ["structure search with the learned potential PET-MAD (208 atoms): 1,282 s on 16 vCPUs (AMD EPYC).", "r²SCAN relaxation in our DFT code (208 atoms): 155 s on 16 vCPUs (AMD EPYC).", "r²SCAN single point in our DFT code (208 atoms): 965 s on 16 vCPUs (AMD EPYC)."]}